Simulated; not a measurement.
{"formula": "C8H9N3O2", "space_group": "P-1", "property": "effective masses", "method": {"name": "r²SCAN+rVV10 without spin–orbit coupling or phonons, as the bare bands' conductivity masses, averaged over each edge's carriers at 300 K", "program": "The DFT code and BoltzTraP2 26.3.1"}, "notes": ["A carrier's mass is the harmonic mean over directions.", "The distance to the next band is the least at one k-point, among the states within 0.1 eV of the edge.", "A density-of-states mass gives the effective density of states at 300 K, and can lie under the conductivity mass where a band isn't parabolic.", "Coordinates of k are in the reciprocal axes of the conventional cell.", "The remaining notes are on the crystal's structure and ground state.", "In a crystal of molecules, the gap in r²SCAN+rVV10 was typically 35 to 45% narrower than by G₀W₀ in our tests."], "values": {"electron_mass_mₑ": 9.2, "electron_masses_by_direction_mₑ": {"at 7° from a": 4.0, "at 15° from b": 22, "at 14° from the normal to the ab plane": 32}, "electron_density_of_states_mass_mₑ": 9.0, "effective_density_of_conduction_states_at_300_K_per_cm3": 6.8e+20, "conduction_bottom_at": "zone-boundary point k = (0, 0.5, 0)", "distance_to_the_next_conduction_band_eV": 0.0, "hole_mass_mₑ": 10, "hole_masses_by_direction_mₑ": {"at 21° from b": 6.1, "at 9° from [1−11]": 11, "at 24° from the normal to the bc plane": 21}, "hole_density_of_states_mass_mₑ": 7.8, "effective_density_of_valence_states_at_300_K_per_cm3": 5.4e+20, "valence_top_at": "zone-boundary point k = (0.5, 0.5, 0.5)", "distance_to_the_next_valence_band_eV": 0.01}, "structure": {"cell": {"a": 3.763, "b": 8.818, "c": 12.5, "alpha": 70.06, "beta": 81.5, "gamma": 78.68}, "sites": [["C", "2i", 0.0115, 0.1913, 0.2082], ["C", "2i", 0.0389, 0.9143, 0.6835], ["C", "2i", 0.1439, 0.0152, 0.8164], ["C", "2i", 0.2323, 0.1362, 0.8531], ["C", "2i", 0.2364, 0.189, 0.6235], ["C", "2i", 0.3136, 0.2762, 0.7691], ["C", "2i", 0.3415, 0.3455, 0.4301], ["C", "2i", 0.4018, 0.3937, 0.9051], ["H", "2i", 0.0156, 0.9091, 0.6001], ["H", "2i", 0.0931, 0.31, 0.185], ["H", "2i", 0.1376, 0.4512, 0.4314], ["H", "2i", 0.1368, 0.3756, 0.9524], ["H", "2i", 0.2249, 0.1179, 0.9434], ["H", "2i", 0.3589, 0.3231, 0.3492], ["H", "2i", 0.3942, 0.7077, 0.0528], ["H", "2i", 0.3967, 0.6355, 0.5547], ["H", "2i", 0.4692, 0.5095, 0.9025], ["O", "2i", 0.2366, 0.199, 0.5153], ["O", "2i", 0.3947, 0.4062, 0.7884], ["N", "2i", 0.0533, 0.8691, 0.8735], ["N", "2i", 0.1388, 0.0479, 0.699], ["N", "2i", 0.3229, 0.3013, 0.6551]], "relaxed_in": "r²SCAN+rVV10", "starting_structure": "a measured one from the Crystallography Open Database"}, "ground_state": {"method": "r²SCAN+rVV10", "program": "dft", "energy_above_hull_meV_per_atom": 256, "magnetic_order": "none"}, "notes_on_the_results": {"on_the_method": {"known_error": "We have no test on crystals of molecules or on bands as narrow as its electrons' and holes', whose masses depend strongly on the functional, and whose real carriers often hop as small polarons."}}, "run_times": {"this_property": ["r²SCAN+rVV10 single point with band energies, 4 runs (44 atoms, 30 k-points): from 19 s (bands at 91 k-points) to 32 s (bands at 320 k-points) on 16 vCPUs (AMD EPYC), summing to 1.8 min.", "BoltzTraP2, band interpolation and Boltzmann transport (44 atoms, 6 bands, 350 irreducible k-points): 3 s on 4 vCPUs (Intel Xeon).", "Together these used 29 vCPU-minutes."]}}